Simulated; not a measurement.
{"material": "Sn(100) on SiC(10−10) (4H structure)", "family": "metal films on covalent crystals", "design": {"metal": "Sn(100)", "substrate": "4H-SiC(10-10)"}, "interface": "Sn(100) on SiC(10−10) (4H structure)", "metal_structure": "β-tin", "model": "A clean film on a clean face, at 0 K. It is strained to a common cell with at least six of its atoms to a layer, and never to a smaller one or a multiple of that, even where the two lattices match, so it usually meets the face at many different sites. The work of adhesion is the work to part them, or twice the metal's surface energy if that is less. The contact angle follows from it by the Young–Dupré equation.", "method": "r²SCAN+rVV10 with PAW at 450 eV, in the DFT code. The learned potential PET-MAD searched for the face's reconstruction and the film's placing, and DFT relaxed the lowest that it found, with the ceramic's lower half held and the film's outer layers rigid. There is no dipole correction. Each material's crystal and surface energy, and an insulator's band edges, were calculated once beforehand, and aren't among this design's timed runs.", "check_against_measurements": {"summary": "This method failed its check. The work of adhesion was compared with published wetting, mostly read at second hand. Nearly all is of liquid drops, whose works were divided by 0.78, the median ratio of the liquids' measured tensions to the calculated surface energies. On 27 pairs, changes were 0.65 J/m² off, where 0.45 was allowed and predicting none gives 0.61, and the values were 0.7 J/m² too high on average, perhaps because the measured faces were oxidised. Changes of metal on one crystal were 0.44 off, against 0.70, and changes of crystal 0.92, against 0.36. The angle was not scored, and the height and the barrier are unchecked. Only six of the listed crystals were compared, and no film of Sb, Bi or a compound.", "properties": {}}, "caution": "Some of these results are doubtful; see the notes after them.", "work_of_adhesion_J_per_m2": 1.19, "work_to_part_J_per_m2": 2.25, "work_to_part_before_sides_relax_J_per_m2": 3.16, "work_to_part_by_PET_MAD_J_per_m2": 1.93, "given_back_as_sides_relax_J_per_m2": {"film": 0.45, "ceramic": 0.46}, "contact_angle_degrees": 0, "metal_surface_energy_J_per_m2": 0.59, "ceramic_surface_energy_mean_of_both_faces_J_per_m2": 3.38, "first_layer_above_highest_ceramic_atom_angstrom": 2.01, "first_layer_to_nearest_ceramic_atom": {"Sn–Si": {"least_angstrom": 2.67, "mean_angstrom": 3.02, "film_atoms": 14, "film_atoms_near_the_least": 8, "near_means_within_angstrom": 0.35}, "Sn–C": {"least_angstrom": 2.26, "mean_angstrom": 2.93, "film_atoms": 14, "film_atoms_near_the_least": 8, "near_means_within_angstrom": 0.35}}, "in_the_top_angstrom_of_a_cell_of_the_bare_face": "3 C and 3 Si", "area_angstrom2": 123.8, "film_principal_strains": [0.0131, -0.0569], "angle_as_laid_between_film_shortest_in_plane_bond_and_face_shortest_repeat_degrees": 0.0, "k_mesh": [3, 2, 1], "electron_barrier_with_HSE06_edges_eV": 1.6, "ceramic_HSE06_gap_on_its_mesh_eV": 3.14, "barrier_range_over_the_middle_atoms_eV": 0.8, "barrier_definition": "The bulk's HSE06 conduction edge, lined up on the electrostatic potential at the slab's middle atoms, less the slab's r²SCAN+rVV10 Fermi level. The range is the span of those atoms' line-ups. That span is between single sites of a thin, relaxed slab, and isn't the mean's error. In 173 test designs the innermost atoms alone moved the mean by at most about 0.25 eV.", "bulk_HSE06_and_r2SCAN_edges_seconds_on_16_CPUs": 20, "crystals": ["SiC is indexed in P63mc, with a = 3.075 Å, c = 10.067 Å, as DFT relaxed it. It started from the Materials Project's entry mp-11714, which PET-MAD relaxed first."], "structure_relaxed_by_PET_MAD": {"cell_angstrom": [[3.075, 10.067, 0.0], [-12.299, 0.0, 0.0], [0.0, 0.0, 32.066]], "elements": ["Si", "Si", "Si", "Si", "C", "C", "C", "C", "Si", "Si", "Si", "Si", "Si", "Si", "Si", "Si", "C", "C", "C", "C", "C", "C", "C", "C", "Si", "Si", "Si", "Si", "C", "C", "C", "C", "Si", "Si", "Si", "Si", "C", "C", "C", "C", "Si", "Si", "Si", "Si", "Si", "Si", "Si", "Si", "C", "C", "C", "C", "C", "C", "C", "C", "Si", "Si", "Si", "Si", "C", "C", "C", "C", "Si", "Si", "Si", "Si", "C", "C", "C", "C", "Si", "Si", "Si", "Si", "Si", "Si", "Si", "Si", "C", "C", "C", "C", "C", "C", "C", "C", "Si", "Si", "Si", "Si", "C", "C", "C", "C", "Si", "Si", "Si", "Si", "C", "C", "C", "C", "Si", "Si", "Si", "Si", "Si", "Si", "Si", "Si", "C", "C", "C", "C", "C", "C", "C", "C", "Si", "Si", "Si", "Si", "C", "C", "C", "C", "Sn", "Sn", "Sn", "Sn", "Sn", "Sn", "Sn", "Sn", "Sn", "Sn", "Sn", "Sn", "Sn", "Sn", "Sn", "Sn", "Sn", "Sn", "Sn", "Sn", "Sn", "Sn", "Sn", "Sn", "Sn", "Sn", "Sn", "Sn", "Sn", "Sn", "Sn", "Sn", "Sn", "Sn", "Sn", "Sn", "Sn", "Sn", "Sn", "Sn", "Sn", "Sn", "Sn", "Sn", "Sn", "Sn", "Sn", "Sn", "Sn", "Sn", "Sn", "Sn", "Sn", "Sn", "Sn", "Sn"], "positions_angstrom": [[-7.687, 7.661, 5.551], [-4.612, 7.661, 5.551], [-1.537, 7.661, 5.551], [1.537, 7.661, 5.551], [-7.687, 9.376, 5.5], [-4.612, 9.376, 5.5], [-1.537, 9.376, 5.5], [1.537, 9.376, 5.5], [-9.224, 0.084, 6.136], [-6.15, 0.084, 6.136], [-3.075, 0.084, 6.136], [-0.0, 0.084, 6.136], [-9.224, 4.964, 6.415], [-6.149, 4.964, 6.415], [-3.074, 4.964, 6.415], [0.0, 4.964, 6.415], [-9.224, 1.916, 6.32], [-6.149, 1.916, 6.32], [-3.074, 1.916, 6.32], [0.0, 1.916, 6.32], [-9.224, 6.797, 6.117], [-6.149, 6.797, 6.117], [-3.075, 6.797, 6.117], [0.0, 6.797, 6.117], [-7.686, 2.467, 7.105], [-4.612, 2.467, 7.105], [-1.537, 2.467, 7.105], [-10.761, 2.467, 7.105], [-7.687, 4.372, 7.177], [-4.612, 4.372, 7.177], [-1.537, 4.372, 7.177], [-10.761, 4.372, 7.177], [-9.224, 7.592, 8.034], [-6.149, 7.592, 8.034], [-3.075, 7.592, 8.034], [-0.0, 7.592, 8.034], [-9.224, 9.459, 8.021], [-6.149, 9.459, 8.021], [-3.075, 9.459, 8.021], [0.0, 9.459, 8.021], [-7.687, 0.012, 8.9], [-4.612, 0.012, 8.9], [-1.537, 0.012, 8.9], [-10.762, 0.012, 8.9], [-7.687, 5.043, 8.969], [-4.612, 5.043, 8.969], [-1.537, 5.043, 8.969], [1.537, 5.043, 8.969], [-7.687, 1.894, 8.959], [-4.612, 1.894, 8.959], [-1.537, 1.894, 8.959], [-10.762, 1.894, 8.959], [-7.687, 6.922, 8.884], [-4.612, 6.922, 8.884], [-1.537, 6.922, 8.884], [1.537, 6.922, 8.884], [-9.224, 2.517, 9.816], [-6.149, 2.517, 9.816], [-3.075, 2.517, 9.816], [0.0, 2.517, 9.816], [-9.224, 4.41, 9.816], [-6.149, 4.41, 9.816], [-3.075, 4.41, 9.816], [-0.0, 4.41, 9.816], [-7.686, 7.573, 10.695], [-4.605, 7.574, 10.7], [-1.533, 7.574, 10.697], [1.532, 7.571, 10.698], [-7.686, 9.453, 10.694], [-4.605, 9.455, 10.698], [-1.536, 9.454, 10.696], [1.531, 9.452, 10.699], [-9.22, 0.015, 11.573], [-6.144, 0.017, 11.58], [-3.081, 0.011, 11.585], [-0.002, 0.012, 11.572], [-9.228, 5.036, 11.61], [-6.154, 5.046, 11.608], [-3.073, 5.043, 11.607], [0.0, 5.035, 11.614], [-9.219, 1.901, 11.616], [-6.148, 1.906, 11.616], [-3.078, 1.899, 11.616], [0.004, 1.896, 11.614], [-9.228, 6.921, 11.559], [-6.146, 6.929, 11.568], [-3.062, 6.929, 11.581], [-0.004, 6.924, 11.583], [-7.684, 2.53, 12.502], [-4.612, 2.556, 12.484], [-1.536, 2.514, 12.49], [-10.757, 2.524, 12.497], [-7.691, 4.424, 12.499], [-4.613, 4.445, 12.491], [-1.54, 4.403, 12.488], [-10.761, 4.419, 12.507], [-6.142, 7.559, 13.362], [-3.048, 7.552, 13.384], [-0.008, 7.543, 13.392], [-9.239, 7.546, 13.349], [-6.138, 9.45, 13.345], [-3.054, 9.453, 13.365], [-0.024, 9.446, 13.379], [-9.233, 9.443, 13.344], [-4.601, 10.05, 14.258], [-1.547, 10.129, 14.246], [1.528, 10.032, 14.254], [-7.683, 10.033, 14.236], [-7.701, 5.082, 14.296], [-4.612, 5.091, 14.296], [-1.538, 5.02, 14.281], [1.529, 5.063, 14.318], [-7.675, 1.878, 14.321], [-4.618, 1.94, 14.281], [-1.539, 1.85, 14.305], [-10.745, 1.851, 14.298], [-7.692, 6.944, 14.205], [-4.598, 6.957, 14.231], [-1.526, 6.889, 14.263], [1.532, 6.931, 14.238], [-9.223, 2.548, 15.164], [-6.149, 2.62, 15.146], [-3.07, 2.571, 15.129], [0.012, 2.515, 15.127], [-9.228, 4.414, 15.15], [-6.159, 4.47, 15.117], [-3.088, 4.418, 15.123], [-0.004, 4.365, 15.113], [-4.43, 8.127, 16.174], [-6.126, 11.654, 17.654], [-10.756, 8.161, 16.216], [-6.184, 15.288, 17.293], [0.221, 11.967, 17.734], [-4.757, 18.175, 16.138], [-0.111, 14.973, 17.353], [-1.654, 9.892, 16.891], [-3.246, 12.111, 17.789], [-9.151, 11.62, 17.643], [-3.119, 15.239, 17.284], [-9.168, 14.688, 17.397], [-6.179, 8.679, 18.489], [-10.633, 17.221, 16.505], [-1.369, 7.885, 20.654], [-2.49, 10.653, 20.695], [-8.335, 9.263, 20.696], [-3.287, 13.583, 20.532], [-8.995, 12.211, 20.621], [-4.122, 16.465, 20.71], [-9.877, 15.054, 20.659], [-4.365, 7.489, 20.727], [-5.468, 10.516, 20.914], [-11.036, 8.781, 19.31], [-6.276, 13.385, 20.108], [-11.928, 11.498, 20.684], [-7.133, 16.296, 20.759], [-0.493, 14.564, 20.774], [-4.835, 8.607, 23.633], [-5.714, 11.484, 23.633], [-11.424, 10.045, 23.633], [-6.592, 14.36, 23.633], [-0.004, 12.922, 23.633], [-7.471, 17.236, 23.633], [-0.882, 15.798, 23.633], [-2.2, 10.046, 23.633], [-3.078, 12.922, 23.633], [-8.788, 11.484, 23.633], [-3.957, 15.798, 23.633], [-9.667, 14.36, 23.633], [-7.91, 8.607, 23.633], [-10.545, 17.236, 23.633], [-1.541, 7.888, 26.566], [-2.419, 10.764, 26.566], [-8.13, 9.326, 26.566], [-3.298, 13.641, 26.566], [-9.008, 12.203, 26.566], [-4.176, 16.517, 26.566], [-9.886, 15.079, 26.566], [-4.616, 7.888, 26.566], [-5.494, 10.765, 26.566], [-11.204, 9.326, 26.566], [-6.372, 13.641, 26.566], [-12.083, 12.203, 26.566], [-7.251, 16.517, 26.566], [-0.662, 15.079, 26.566]]}, "structure_relaxed_by_DFT": {"cell_angstrom": [[3.075, 10.067, 0.0], [-12.299, 0.0, 0.0], [0.0, 0.0, 32.066]], "elements": ["Si", "Si", "Si", "Si", "C", "C", "C", "C", "Si", "Si", "Si", "Si", "Si", "Si", "Si", "Si", "C", "C", "C", "C", "C", "C", "C", "C", "Si", "Si", "Si", "Si", "C", "C", "C", "C", "Si", "Si", "Si", "Si", "C", "C", "C", "C", "Si", "Si", "Si", "Si", "Si", "Si", "Si", "Si", "C", "C", "C", "C", "C", "C", "C", "C", "Si", "Si", "Si", "Si", "C", "C", "C", "C", "Si", "Si", "Si", "Si", "C", "C", "C", "C", "Si", "Si", "Si", "Si", "Si", "Si", "Si", "Si", "C", "C", "C", "C", "C", "C", "C", "C", "Si", "Si", "Si", "Si", "C", "C", "C", "C", "Si", "Si", "Si", "Si", "C", "C", "C", "C", "Si", "Si", "Si", "Si", "Si", "Si", "Si", "Si", "C", "C", "C", "C", "C", "C", "C", "C", "Si", "Si", "Si", "Si", "C", "C", "C", "C", "Sn", "Sn", "Sn", "Sn", "Sn", "Sn", "Sn", "Sn", "Sn", "Sn", "Sn", "Sn", "Sn", "Sn", "Sn", "Sn", "Sn", "Sn", "Sn", "Sn", "Sn", "Sn", "Sn", "Sn", "Sn", "Sn", "Sn", "Sn", "Sn", "Sn", "Sn", "Sn", "Sn", "Sn", "Sn", "Sn", "Sn", "Sn", "Sn", "Sn", "Sn", "Sn", "Sn", "Sn", "Sn", "Sn", "Sn", "Sn", "Sn", "Sn", "Sn", "Sn", "Sn", "Sn", "Sn", "Sn"], "positions_angstrom": [[-7.687, 7.661, 5.551], [-4.612, 7.661, 5.551], [-1.537, 7.661, 5.551], [1.537, 7.661, 5.551], [-7.687, 9.376, 5.5], [-4.612, 9.376, 5.5], [-1.537, 9.376, 5.5], [1.537, 9.376, 5.5], [-9.224, 0.084, 6.136], [-6.15, 0.084, 6.136], [-3.075, 0.084, 6.136], [-0.0, 0.084, 6.136], [-9.224, 4.964, 6.415], [-6.149, 4.964, 6.415], [-3.074, 4.964, 6.415], [0.0, 4.964, 6.415], [-9.224, 1.916, 6.32], [-6.149, 1.916, 6.32], [-3.074, 1.916, 6.32], [0.0, 1.916, 6.32], [-9.224, 6.797, 6.117], [-6.149, 6.797, 6.117], [-3.075, 6.797, 6.117], [0.0, 6.797, 6.117], [-7.686, 2.467, 7.105], [-4.612, 2.467, 7.105], [-1.537, 2.467, 7.105], [-10.761, 2.467, 7.105], [-7.687, 4.372, 7.177], [-4.612, 4.372, 7.177], [-1.537, 4.372, 7.177], [-10.761, 4.372, 7.177], [-9.224, 7.592, 8.034], [-6.149, 7.592, 8.034], [-3.075, 7.592, 8.034], [0.0, 7.592, 8.034], [-9.224, 9.459, 8.021], [-6.149, 9.459, 8.021], [-3.075, 9.459, 8.021], [0.0, 9.459, 8.021], [-7.687, 0.012, 8.9], [-4.612, 0.012, 8.9], [-1.537, 0.012, 8.9], [-10.762, 0.012, 8.9], [-7.687, 5.043, 8.969], [-4.612, 5.043, 8.969], [-1.537, 5.043, 8.969], [1.537, 5.043, 8.969], [-7.687, 1.894, 8.959], [-4.612, 1.894, 8.959], [-1.537, 1.894, 8.959], [-10.762, 1.894, 8.959], [-7.687, 6.922, 8.884], [-4.612, 6.922, 8.884], [-1.537, 6.922, 8.884], [1.537, 6.922, 8.884], [-9.224, 2.517, 9.816], [-6.149, 2.517, 9.816], [-3.075, 2.517, 9.816], [0.0, 2.517, 9.816], [-9.224, 4.41, 9.816], [-6.149, 4.41, 9.816], [-3.075, 4.41, 9.816], [0.0, 4.41, 9.816], [-7.688, 7.572, 10.692], [-4.607, 7.573, 10.696], [-1.534, 7.571, 10.694], [1.53, 7.569, 10.695], [-7.687, 9.452, 10.692], [-4.606, 9.454, 10.696], [-1.537, 9.451, 10.691], [1.53, 9.45, 10.696], [-9.221, 0.014, 11.57], [-6.142, 0.015, 11.578], [-3.084, 0.009, 11.582], [-0.004, 0.01, 11.569], [-9.229, 5.035, 11.607], [-6.154, 5.046, 11.605], [-3.074, 5.042, 11.603], [0.0, 5.034, 11.611], [-9.221, 1.899, 11.614], [-6.149, 1.904, 11.613], [-3.079, 1.896, 11.614], [0.003, 1.894, 11.613], [-9.229, 6.92, 11.556], [-6.149, 6.929, 11.561], [-3.064, 6.927, 11.571], [-0.006, 6.922, 11.577], [-7.685, 2.529, 12.498], [-4.613, 2.555, 12.481], [-1.538, 2.51, 12.488], [-10.759, 2.521, 12.495], [-7.692, 4.422, 12.493], [-4.614, 4.441, 12.482], [-1.542, 4.398, 12.481], [-10.762, 4.416, 12.502], [-6.145, 7.555, 13.355], [-3.053, 7.549, 13.373], [-0.008, 7.541, 13.387], [-9.238, 7.543, 13.345], [-6.141, 9.448, 13.341], [-3.054, 9.45, 13.357], [-0.022, 9.442, 13.367], [-9.235, 9.442, 13.338], [-4.601, 10.053, 14.238], [-1.543, 10.117, 14.249], [1.526, 10.033, 14.244], [-7.686, 10.038, 14.222], [-7.701, 5.076, 14.288], [-4.614, 5.088, 14.285], [-1.541, 5.02, 14.268], [1.531, 5.059, 14.309], [-7.678, 1.875, 14.312], [-4.616, 1.929, 14.269], [-1.542, 1.85, 14.306], [-10.749, 1.852, 14.296], [-7.691, 6.939, 14.204], [-4.603, 6.952, 14.221], [-1.53, 6.886, 14.248], [1.532, 6.927, 14.234], [-9.223, 2.538, 15.16], [-6.147, 2.604, 15.124], [-3.077, 2.572, 15.117], [0.012, 2.52, 15.118], [-9.227, 4.41, 15.151], [-6.159, 4.452, 15.098], [-3.089, 4.417, 15.113], [-0.007, 4.367, 15.104], [-4.41, 8.165, 16.132], [-6.107, 11.533, 17.616], [-10.748, 8.174, 16.201], [-6.179, 15.314, 17.275], [0.209, 11.983, 17.739], [-4.773, 18.211, 16.109], [-0.131, 14.987, 17.346], [-1.576, 9.87, 16.904], [-3.233, 12.061, 17.804], [-9.16, 11.609, 17.659], [-3.137, 15.09, 17.291], [-9.165, 14.72, 17.378], [-6.154, 8.565, 18.415], [-10.665, 17.213, 16.501], [-1.327, 7.901, 20.575], [-2.514, 10.647, 20.586], [-8.321, 9.266, 20.668], [-3.291, 13.596, 20.586], [-8.996, 12.231, 20.557], [-4.085, 16.482, 20.631], [-9.849, 15.078, 20.586], [-4.324, 7.442, 20.704], [-5.49, 10.44, 20.879], [-10.985, 8.75, 19.221], [-6.256, 13.341, 19.992], [-11.924, 11.462, 20.66], [-7.08, 16.293, 20.663], [-0.463, 14.531, 20.758], [-4.838, 8.626, 23.595], [-5.716, 11.502, 23.595], [-11.426, 10.064, 23.595], [-6.595, 14.379, 23.595], [-0.006, 12.941, 23.595], [-7.473, 17.255, 23.595], [-0.884, 15.817, 23.595], [-2.202, 10.064, 23.595], [-3.081, 12.941, 23.595], [-8.791, 11.503, 23.595], [-3.959, 15.817, 23.595], [-9.669, 14.379, 23.595], [-7.912, 8.626, 23.595], [-10.548, 17.255, 23.595], [-1.543, 7.907, 26.528], [-2.422, 10.784, 26.528], [-8.132, 9.345, 26.528], [-3.3, 13.66, 26.528], [-9.01, 12.222, 26.528], [-4.179, 16.536, 26.528], [-9.889, 15.098, 26.528], [-4.618, 7.907, 26.528], [-5.496, 10.784, 26.528], [-11.207, 9.346, 26.528], [-6.375, 13.66, 26.528], [-12.085, 12.222, 26.528], [-7.254, 16.536, 26.528], [-0.665, 15.098, 26.528]]}, "work_of_adhesion_is_capped": "The calculated work to part is larger than the metal's own work of cohesion, so the work of adhesion is the latter. The work to part is the interface's, and a margin of under about 0.1 J/m² doesn't settle which would break first.", "notes_on_the_results": {"warnings": ["The first layer's atoms have moved sideways against one another by 1.1 Å in rms, so that layer has turned or rearranged under the rest of the film, and the results are for that structure. In PET-MAD this placing takes 1.93 J/m² to part, against a median of 1.91 for all 16.", "The first layer has been pulled out of shape. For 3 of its 14 Sn, the nearest atom of the film's other layers is 4.15 to 4.63 Å away, against 3.03 Å as it was laid. Parting the film just behind that layer wasn't calculated.", "Relaxed from where they part, the two sides would give 2.33 J/m². The work to part is less, since a side lies lower when it's relaxed as it was first made.", "In every placing that PET-MAD tried, some atom left its layer, so this interface is not abrupt."]}, "run_times": ["search of a film's placings with PET-MAD (184 atoms): 176 s on 16 vCPUs (AMD EPYC).", "r²SCAN+rVV10 relaxation of a slab, 5 runs (56 to 184 atoms): 113 to 988 s each on 16 vCPUs (AMD EPYC, Intel Xeon).", "r²SCAN+rVV10 levels of a slab (184 atoms): 120 s on 16 vCPUs (AMD EPYC)."]}